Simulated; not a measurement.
{"formula": "AuTeI", "space_group": "P2_1/c", "property": "a U for most anions' p and metals' d shells, and the gap", "method": {"name": "ACBN0, starting from the crystal as relaxed in r²SCAN+rVV10", "program": "Octopus 16.4; Quantum ESPRESSO 7.5", "run_in": "PBEsol+U by ACBN0", "as_run": ["Octopus calculated a U, less its J, for each shell below, from its own orbitals and occupations by ACBN0, self-consistently in PBEsol, without spin or spin–orbit coupling and with no atom moved."], "by_quantity": ["band gap: PBEsol with ACBN0's U's"], "in_general": "ACBN0 gives most anions' p shells and most metals' filled or filling d shells a U, from their Hartree–Fock energy, self-consistently in PBEsol without spin–orbit coupling. Its orbitals aren't orthogonalised, which can change gaps by 1 eV. A magnet starts from its ground state's order, and its orbitals' states aren't searched. On 67 crystals, four magnetic, our tests missed measured gaps by 0.5 eV on average, and by up to 2.4. Octopus calculates the U's and the bands, and Quantum ESPRESSO checks the gap with the same U's. Our own scripts read the gaps from them."}, "notes": ["Octopus calculated a U, less its J, for each shell below, from its own orbitals and occupations by ACBN0, self-consistently in PBEsol, without spin or spin–orbit coupling and with no atom moved.", "The band edges were sought on the k-mesh, and at the ground state's own edges and nearest valleys."], "structure": {"cell": {"a": 7.282, "b": 7.672, "c": 7.309, "beta": 105.5}, "sites": [["Au", "4e", 0.0312, 0.1372, 0.2663], ["Te", "4e", 0.1764, 0.634, 0.9862], ["I", "4e", 0.3214, 0.0899, 0.1063]], "relaxed_in": "r²SCAN+rVV10", "starting_structure": "a measured one from the Crystallography Open Database"}, "values": {"band_gap_by_ACBN0_in_eV": 0.9, "mean_U_of_the_most_electronegative_anion's_p_shell_by_ACBN0_in_eV": 1.4}, "notes_on_the_results": {"notes": ["Hubbard U: Au 5d 7.61, I 5p 1.36 and Te 5p 0.66 eV. No other shell gets one. A state counts towards a U by its share on that shell, so the U is smaller, often by half, where the shell's band mixes with another.", "Band gap: those U's give 0.90 eV (Quantum ESPRESSO, which checks it, gives 0.90 eV). It is indirect, and the least direct one is 0.96 eV. In plain PBEsol, on the same structure, the gap is 0.87 eV."]}, "run_times": {"this_calculation": ["Octopus, PBEsol ACBN0 self-consistent DFT+U ground state with a second run without U (12 atoms, 2×2×2 k-mesh, 44×44×46 real-space grid): 28 min on 16 vCPUs (AMD EPYC)."]}}